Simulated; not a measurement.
{"formula": "Y3CuSiS7", "space_group": "P6_3", "property": "phonon spectrum", "method": {"name": "harmonic phonons by finite displacements in r²SCAN", "program": "The DFT code for the forces and phonopy 4.13 for the interpolation, with our own scripts for the force constants and sums", "known_error": "In our tests of r²SCAN on insulators without moments, the highest optical frequency at Γ, without any longitudinal shift, was typically 1.3% from the measured one (91 crystals) and the entropy at 298 K 1.2% (62), with nine in ten within about 6 and 4%, but one soft polar mode was 30% too low."}, "notes": ["The force constants are from frozen waves at 4 distinct wavevectors, on a superlattice that is at least 11 Å across.", "The LO–TO splitting is from Born charges and ε∞ found by perturbation theory with r²SCAN.", "The optical frequencies at Γ are without the shift of the longitudinal modes.", "The sums over the modes are given whether or not the crystal survives to each temperature, and leave out anharmonicity and thermal expansion.", "An instability between the calculated wavevectors could be missed, as could a weak one to a uniform strain.", "The Debye temperature is that of a Debye spectrum with the same mean frequency, and can lie far from the usual one, which rests on the sound waves.", "The dispersion's lines are in the reciprocal axes of the conventional cell, and run from Γ up to the wave that doubles the primitive cell. A point with * is interpolated, which is least sure for the lowest branches, and can make a real mode imaginary. At ζ = 0 the longitudinal modes have their shift for that direction.", "The remaining notes are on the crystal's structure and ground state.", "r²SCAN puts Cu's and Ag's filled d levels too high, so such a compound's gap is typically 0.6 to 1.1 eV too narrow, and can close."], "structure": {"cell": {"a": 9.887, "c": 5.704}, "sites": [["Y", "6c", 0.1291, 0.3574, 0], ["Cu", "2a", 0, 0, 0.4558], ["Si", "2b", "1/3", "2/3", 0.5892], ["S", "2b", "1/3", "2/3", 0.2209], ["S", "6c", 0.0941, 0.2565, 0.4713], ["S", "6c", 0.1072, 0.5835, 0.7375]], "relaxed_in": "r²SCAN", "starting_structure": "a calculated one from the Materials Project"}, "values": {"has_imaginary_modes": false, "highest_frequency_cm-1": 573, "optical_frequencies_at_gamma_cm-1": [59, 76, 98, 98, 99, 99, 100, 107, 107, 109, 113, 122, 122, 124, 124, 136, 136, 138, 138, 152, 153, 153, 162, 162, 163, 172, 181, 181, 186, 186, 187, 201, 202, 202, 213, 223, 223, 227, 233, 233, 233, 233, 240, 251, 261, 261, 263, 263, 267, 293, 296, 296, 304, 304, 307, 313, 327, 335, 335, 338, 338, 400, 401, 503, 503, 522, 522, 554, 560], "highest_longitudinal_frequency_at_gamma_cm-1": 573, "frequencies_at_zone_boundary_cm-1": {"M": [50, 53, 60, 63, 81, 91, 93, 97, 99, 100, 104, 105, 110, 113, 116, 117, 122, 123, 128, 132, 136, 144, 147, 156, 157, 161, 166, 169, 171, 179, 185, 188, 190, 194, 194, 197, 197, 217, 222, 227, 228, 228, 228, 234, 236, 247, 250, 257, 260, 266, 279, 288, 292, 293, 302, 305, 311, 314, 320, 328, 333, 336, 336, 338, 400, 401, 504, 515, 523, 525, 556, 558], "A": [77, 77, 78, 78, 88, 88, 88, 88, 89, 89, 100, 100, 117, 117, 125, 125, 128, 128, 135, 135, 137, 137, 154, 154, 155, 155, 161, 161, 183, 183, 186, 186, 197, 197, 201, 201, 215, 215, 219, 219, 243, 243, 244, 244, 246, 246, 258, 258, 262, 262, 271, 271, 294, 294, 298, 298, 307, 307, 320, 320, 334, 334, 335, 335, 406, 406, 513, 513, 514, 514, 571, 571], "L": [78, 78, 81, 81, 85, 85, 89, 89, 96, 96, 104, 104, 107, 107, 127, 127, 132, 132, 133, 133, 140, 140, 149, 149, 152, 152, 162, 162, 183, 183, 186, 186, 194, 194, 206, 206, 217, 217, 224, 224, 232, 232, 240, 240, 244, 244, 255, 255, 269, 269, 273, 273, 290, 290, 297, 297, 307, 307, 324, 324, 333, 333, 336, 336, 406, 406, 514, 514, 515, 515, 570, 570]}, "dispersion_cm-1": {"(ζ, 0, 0)": {"ζ = 0": [0, 0, 0, 59, 76, 98, 99, 99, 99, 100, 107, 107, 109, 113, 122, 122, 124, 125, 136, 136, 138, 140, 152, 153, 162, 162, 163, 165, 172, 181, 186, 186, 187, 188, 201, 202, 203, 213, 223, 223, 227, 233, 233, 233, 236, 240, 251, 261, 263, 263, 267, 293, 296, 296, 300, 304, 307, 313, 316, 327, 335, 335, 338, 338, 400, 401, 503, 521, 522, 522, 554, 560], "ζ = 1/4*": [30, 32, 54, 61, 74, 90, 95, 99, 100, 100, 102, 107, 108, 116, 120, 121, 123, 126, 130, 131, 141, 143, 151, 153, 156, 162, 165, 168, 171, 180, 186, 188, 189, 190, 197, 199, 200, 215, 224, 225, 226, 230, 231, 234, 236, 244, 251, 259, 261, 265, 273, 291, 293, 295, 300, 306, 308, 315, 317, 328, 334, 335, 337, 338, 400, 401, 503, 517, 522, 524, 555, 559], "ζ = 1/2": [50, 53, 60, 63, 81, 91, 93, 97, 99, 100, 104, 105, 110, 113, 116, 117, 122, 123, 128, 132, 136, 144, 147, 156, 157, 161, 166, 169, 171, 179, 185, 188, 190, 194, 194, 197, 197, 217, 222, 227, 228, 228, 228, 234, 236, 247, 250, 257, 260, 266, 279, 288, 292, 293, 302, 305, 311, 314, 320, 328, 333, 336, 336, 338, 400, 401, 504, 515, 523, 525, 556, 558]}, "(ζ, ζ, 0)": {"ζ = 0": [0, 0, 0, 59, 76, 98, 99, 99, 99, 100, 107, 107, 109, 113, 122, 122, 124, 125, 136, 136, 138, 140, 152, 153, 162, 162, 163, 165, 172, 181, 186, 186, 187, 188, 201, 202, 203, 213, 223, 223, 227, 233, 233, 233, 236, 240, 251, 261, 263, 263, 267, 293, 296, 296, 300, 304, 307, 313, 316, 327, 335, 335, 338, 338, 400, 401, 503, 521, 522, 522, 554, 560], "ζ = 1/3*": [52, 64, 71, 71, 72, 72, 86, 100, 101, 101, 109, 109, 113, 115, 116, 116, 119, 125, 125, 133, 133, 139, 154, 154, 155, 163, 163, 171, 174, 174, 187, 188, 188, 192, 195, 195, 198, 220, 220, 224, 228, 228, 233, 234, 234, 247, 251, 258, 263, 263, 284, 284, 287, 299, 299, 307, 307, 316, 321, 328, 334, 334, 337, 337, 401, 401, 504, 518, 518, 527, 557, 557], "ζ = 1/2": [50, 53, 60, 63, 81, 91, 93, 97, 99, 100, 104, 105, 110, 113, 116, 117, 122, 123, 128, 132, 136, 144, 147, 156, 157, 161, 166, 169, 171, 179, 185, 188, 190, 194, 194, 197, 197, 217, 222, 227, 228, 228, 228, 234, 236, 247, 250, 257, 260, 266, 279, 288, 292, 293, 302, 305, 311, 314, 320, 328, 333, 336, 336, 338, 400, 401, 504, 515, 523, 525, 556, 558]}, "(0, 0, ζ)": {"ζ = 0": [0, 0, 0, 62, 78, 98, 98, 99, 99, 100, 107, 107, 109, 113, 122, 122, 124, 124, 136, 136, 138, 138, 152, 153, 153, 162, 162, 163, 181, 181, 186, 186, 187, 194, 202, 202, 213, 223, 223, 223, 233, 233, 233, 233, 237, 250, 251, 261, 261, 263, 263, 267, 296, 296, 304, 304, 304, 307, 313, 333, 335, 335, 338, 338, 400, 402, 503, 503, 522, 522, 560, 573], "ζ = 1/4*": [44, 47, 66, 78, 88, 91, 91, 92, 92, 98, 99, 104, 108, 115, 119, 120, 126, 128, 137, 140, 141, 142, 153, 157, 159, 163, 163, 164, 174, 184, 185, 185, 188, 190, 196, 204, 213, 215, 219, 225, 235, 237, 238, 242, 246, 249, 252, 261, 262, 265, 265, 271, 293, 300, 300, 302, 303, 306, 316, 327, 334, 335, 336, 337, 403, 405, 506, 507, 519, 520, 564, 573], "ζ = 1/2": [77, 77, 78, 78, 88, 88, 88, 88, 89, 89, 100, 100, 117, 117, 125, 125, 128, 128, 135, 135, 137, 137, 154, 154, 155, 155, 161, 161, 183, 183, 186, 186, 197, 197, 201, 201, 215, 215, 219, 219, 243, 243, 244, 244, 246, 246, 258, 258, 262, 262, 271, 271, 294, 294, 298, 298, 307, 307, 320, 320, 334, 334, 335, 335, 406, 406, 513, 513, 514, 514, 571, 571]}}, "density_of_states": {"bin_width_cm-1": 40, "percent_of_modes": [0, 5, 15, 15, 13, 12, 11, 9, 8, 0, 3, 0, 4, 2, 2]}, "mean_frequency_cm-1": 228, "mean_frequency_by_element_cm-1": {"Y": 135, "Cu": 149, "Si": 398, "S": 255}, "debye_temperature_of_the_mean_frequency_K": 438, "widest_gap_cm-1": 96, "branch_groups": [{"branches": 64, "range_cm-1": [0, 338], "kinetic_energy_percent": {"S": 59, "Y": 28}}, {"branches": 2, "range_cm-1": [400, 407], "kinetic_energy_percent": {"S": 99}}, {"branches": 4, "range_cm-1": [503, 527], "kinetic_energy_percent": {"Si": 61, "S": 39}}, {"branches": 2, "range_cm-1": [554, 573], "kinetic_energy_percent": {"Si": 63, "S": 37}}], "zero_point_energy_meV_per_atom": 42.4, "vibrational_free_energy_meV_per_atom": {"50 K": 42, "100 K": 39, "200 K": 25, "298 K": 1, "600 K": -114, "1000 K": -325}, "vibrational_entropy_J_per_K_mol_atoms": {"50 K": 2.2, "100 K": 8.1, "200 K": 19.4, "298 K": 27.8, "600 K": 44.1, "1000 K": 56.6}, "isochoric_heat_capacity_J_per_K_mol_atoms": {"50 K": 5.0, "100 K": 12.5, "200 K": 19.6, "298 K": 22.2, "600 K": 24.2, "1000 K": 24.7}, "isochoric_specific_heat_at_298_K_J_per_g_K": 0.456, "mean_on_site_force_constant_N_per_m": {"Y": 112, "Cu": 112, "Si": 313, "S": 142}, "rms_displacement_along_one_axis_at_298_K_Å": {"Y": 0.087, "Cu": 0.104, "Si": 0.079, "S": 0.086}, "rms_displacement_along_one_axis_at_0_K_Å": {"Y": 0.041, "Cu": 0.048, "Si": 0.047, "S": 0.05}, "rms_displacement_by_axis_at_298_K_Å": {"Y": {"c": 0.092, "perpendicular to c": 0.084}, "Cu": {"c": 0.131, "perpendicular to c": 0.088}, "Si": {"c": 0.072, "perpendicular to c": 0.082}, "S": {"c": 0.089, "perpendicular to c": 0.084}}}, "ground_state": {"method": "r²SCAN", "program": "dft", "energy_above_hull_meV_per_atom": 0, "magnetic_order": "none"}, "notes_on_the_results": {"notes": ["The zone's boundary is listed only where a wave doubles the cell. The softest mode there has 42% of its kinetic energy on Cu, 29% on S and 29% on Y. Cu moves furthest."]}, "run_times": {"this_property": ["r²SCAN single point (24 atoms, 72 k-points): 39 s on 4 vCPUs (AMD EPYC).", "r²SCAN single point, 108 runs: from 21 s (24 atoms, 72 k-points) to 79 s (48 atoms, 36 k-points) on 16 vCPUs (AMD EPYC), summing to 85 min.", "r²SCAN DFPT permittivity and Born charges with their ground state (24 atoms, 45 k-points, further k-points of its own for the field's response): 36 s on 16 vCPUs (AMD EPYC).", "phonopy, phonon spectrum and thermal properties from given force constants (24 atoms): 4 s on 4 vCPUs (AMD EPYC).", "phonopy, phonon density of states from given force constants (24 atoms): 3 s on 4 vCPUs (AMD EPYC).", "phonopy, phonon dispersion from given force constants (24 atoms): 2 s on 4 vCPUs (AMD EPYC).", "Together these used 23 vCPU-hours."]}}